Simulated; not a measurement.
{"formula": "V3Cr2Co", "space_group": "P4/mmm", "property": "relaxed structure and formation energy", "method": {"name": "r²SCAN", "program": "dft", "known_error": "On magnetic metals in our tests, it missed measured formation enthalpies by 0.08 eV per atom and volumes by 2% on average. Its competing phases and elements may have used any of our builds. Put on one zero, their energies agreed within 0.13 meV per atom in nine of ten, but about one magnetic run in fifty ended in another state."}, "notes": ["A learned potential took the relaxation's first steps, and DFT finished it. No distortion of lower symmetry was looked for, except any that an order of spins or orbitals brings, so the crystal may be unstable against one.", "The hull is built from a list of measured and predicted phases of these elements, in the same method. Most of those were relaxed by a learned potential and then loosely by DFT, which in a few left the potential's cell as it was.", "In our tests the cohesive energies of 22 transition metals missed by 0.4 eV per atom on average, and a compound carries its elements' errors in proportion.", "The states at the Fermi level are averaged over about 0.1 eV.", "A label such as V1 counts that element's sites, in the structure's order.", "The formation energy is relative to bcc V, antiferromagnetic bcc Cr and ferromagnetic fcc Co (lower in r²SCAN than its usual form).", "Our list of phases has no other structure of this formula, so none was compared.", "r²SCAN puts the magnetic metals Cr, Fe and Co too low in energy beside many of their compounds, so one that has been made can seem unstable, most of all where that element is among its competing phases. In our tests, the formation energies of CoSb, Co₂P, Zr₂Co, HfCo₂, FeGe, FeSi and Cr₃Si lay about 0.1 to 0.2 eV per atom above measured ones, but those of Pt's alloys with Cr or Fe (CrPt₃, FePt, FePt₃ and Fe₃Pt) lay about as far below.", "r²SCAN can give a metal moments that are too large, or that the real one lacks, and can choose the wrong order."], "values": {"formation_energy_eV_per_atom": -0.044, "energy_above_hull_meV_per_atom": 63, "cohesive_energy_eV_per_atom": 4.33, "band_gap_eV": 0.0, "states_at_fermi_level_per_eV_per_atom": 0.81, "unenhanced_sommerfeld_coefficient_mJ_per_K2_per_mol_of_atoms": 1.9, "density_g_per_cm3": 7.08, "volume_Å3_per_atom": 12.35, "magnetic_order": "ferrimagnetic", "kind_of_order_is_decided_in_this_method": true, "net_moment_μB_per_formula_unit": 0.4, "dimensions_of_bonding": 3, "is_polar": false, "nearest_neighbours_Å": {"V–Cr": 2.51, "V–Co": 2.52}, "neighbours": {"V1": "8 Cr at 2.54 Å and 6 V (2 at 2.90 and 4 at 2.92 Å)", "V2": "4 Cr at 2.51 Å, 4 Co at 2.52 Å and 6 V (1 at 2.87, 1 at 2.90 and 4 at 2.92 Å)", "Cr": "8 V (4 at 2.51 and 4 at 2.54 Å), 1 Co at 2.87 Å and 5 Cr (4 at 2.92 and 1 at 2.94 Å)", "Co": "8 V at 2.52 Å, 2 Cr at 2.87 Å and 4 Co at 2.92 Å"}, "lowest_mixture_of_other_formulas": [{"formula": "V3Co", "space_group": "Pm-3n", "share_of_atoms": 0.667, "formation_energy_eV_per_atom": -0.16, "structure_is_from": "the Materials Project"}, {"formula": "Cr", "share_of_atoms": 0.333}], "energy_above_that_mixture_meV_per_atom": 63}, "structure": {"cell": {"a": 2.921, "c": 8.68}, "sites": [["V", "1a", 0, 0, 0], ["V", "2g", 0, 0, 0.3346], ["Cr", "2h", 0.5, 0.5, 0.1696], ["Co", "1d", 0.5, 0.5, 0.5]], "relaxed_in": "r²SCAN", "before_relaxation": {"source": "a calculated one from the Alexandria database", "space_group": "P4/mmm", "cell": {"a": 2.911, "c": 8.654}, "sites": [["V", "1a", 0, 0, 0], ["V", "2g", 0, 0, 0.3304], ["Cr", "2h", 0.5, 0.5, 0.1709], ["Co", "1d", 0.5, 0.5, 0.5]]}}, "run_times": {"relaxation_and_ground_state": ["The learned potential PET-OMat, first guess at the structure, which DFT may not use (6 atoms): 10 s on 4 vCPUs (AMD EPYC).", "r²SCAN single point, 2 runs (6 atoms, spin-polarised): 11 s (128 k-points) and 23 s (486 k-points, light settings) on 4 vCPUs (AMD EPYC).", "r²SCAN relaxation, 2 runs (6 atoms, 486 k-points, spin-polarised, 6 steps): 16 to 18 s each on 4 vCPUs (AMD EPYC).", "r²SCAN relaxation, 2 runs (spin-polarised, 8 steps): 12 s (6 atoms, 432 k-points) and 34 s (12 atoms, 294 k-points) on 16 vCPUs.", "r²SCAN single point, 35 runs: from 6 s (6 atoms, 588 k-points, light settings) to 21 s (12 atoms, 400 k-points, spin-polarised, light settings) on 4 vCPUs (AMD EPYC), summing to 7.3 min.", "r²SCAN single point, 12 runs (12 atoms, spin-polarised, light settings): from 7 s (294 k-points) to 18 s (300 k-points) on 16 vCPUs, summing to 2.5 min.", "r²SCAN single point with band energies (6 atoms, 1,152 k-points, bands at 288 k-points, spin-polarised): 20 s on 16 vCPUs (Intel Xeon).", "Together these used 92 vCPU-minutes."]}}